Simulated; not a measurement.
{"formula": "Pd7ZnAs2", "space_group": "I4/mmm", "property": "electric field gradients and quadrupole couplings", "method": {"name": "r²SCAN", "program": "dft", "known_error": "In our tests on 74 crystals, 83 quadrupole couplings of various elements lay typically 10% from the measured ones, and within 25% four times in five, though small ones can be far off."}, "notes": ["The gradients are for atoms at rest. Vzz is the tensor's principal value of largest size. A coupling is the size of eQVzz/h, for the isotope's tabulated quadrupole moment Q (Stone, IAEA, INDC(NDS)-0833, 2021). A site's number counts its element's sites in the structure's order."], "caution": "Some of these results are doubtful; see the notes after them.", "values": {"sites": {"Pd1": {"Vzz_1e21_V_per_m2": null}, "Pd2": {"Vzz_1e21_V_per_m2": null}, "Pd3": {"Vzz_1e21_V_per_m2": null}, "Zn": {"Vzz_1e21_V_per_m2": -0.36, "asymmetry": 0.0, "isotope": "67Zn", "quadrupole_coupling_size_MHz": 1.06, "highest_NQR_line_MHz": 0.319}, "As": {"Vzz_1e21_V_per_m2": -2.42, "asymmetry": 0.0, "Vzz_axis": "along c", "isotope": "75As", "quadrupole_coupling_size_MHz": 18.2, "highest_NQR_line_MHz": 9.08}}}, "structure": {"cell": {"a": 3.986, "c": 19.913}, "sites": [["Pd", "2a", 0, 0, 0], ["Pd", "4d", 0, 0.5, 0.25], ["Pd", "8g", 0, 0.5, 0.0959], ["Zn", "2b", 0, 0, 0.5], ["As", "4e", 0, 0, 0.169]], "relaxed_in": "r²SCAN", "starting_structure": "a calculated one from the Alexandria database"}, "ground_state": {"method": "r²SCAN", "program": "dft", "energy_above_hull_meV_per_atom": 18, "magnetic_order": "none"}, "notes_on_the_results": {"notes": ["In 10²¹ V/m², Vzz comes out as −2.57 (asymmetry 0.00) at Pd1, +0.9 (asymmetry 0.00) at Pd2 and +2.67 (asymmetry 0.13) at Pd3. That isn't given as a value, since it's what is left of large parts that cancel, on which our codes have disagreed.", "At As, a coarser mesh of k-points changes the gradient by 8%.", "By Löwdin's projections, As's p orbital along the axis of Vzz holds 1.22 electrons, and the two across it 1.16 each on average. These counts move charge from anions to cations, so they compare only between sites with like neighbours, and to about 0.03 electron. In our tests an imbalance of under 0.2 electron followed the gradient poorly.", "At Zn, a coarser mesh of k-points may change the gradient by up to a quarter, or by 0.04 × 10²¹ V/m² where it is small."]}, "run_times": {"this_property": ["r²SCAN single point with electric field gradients (10 atoms, 2,700 k-points): 17 s on 16 vCPUs (AMD EPYC).", "r²SCAN single point with electric field gradients (10 atoms, 1,152 k-points): 30 s on 4 vCPUs (AMD EPYC).", "r²SCAN single point (10 atoms, 675 k-points): 35 s on 4 vCPUs (AMD EPYC).", "Together these used 8.9 vCPU-minutes."]}}